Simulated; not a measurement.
{"formula": "AcPtGeO6", "space_group": "P312", "property": "relaxed structure and formation energy", "method": {"name": "r²SCAN", "program": "our DFT code", "known_error": "On oxides and halides in our tests, it missed measured formation enthalpies by 0.07 eV per atom and volumes by 1% on average."}, "notes": ["A learned potential took the relaxation's first steps, and DFT finished it. No distortion of lower symmetry was looked for, except any that an order of spins or orbitals brings, so the crystal may be unstable against one.", "The values with spin–orbit coupling rest on a further run, with no atom moved and the spins started along c. All the others leave it out. In our tests on six compounds, our DFT code and VASP differed by 0.01 eV per atom on average in the coupling's effect on the formation energy.", "The hull is built from a list of measured and predicted phases of these elements, in the same method. Most of those were relaxed by a learned potential and then loosely by DFT, which in a few left the potential's cell as it was.", "In our tests the cohesive energies of 22 transition metals missed by 0.4 eV per atom on average, and a compound carries its elements' errors in proportion.", "The formation energy is relative to fcc Pt, fcc Ac, diamond Ge and O₂ molecules.", "Our list of phases has no other structure of this formula, so none was compared.", "Actinium has no stable isotope, so this crystal is radioactive.", "Without a U, r²SCAN can turn an insulating oxide or halide with moments into a metal.", "The magnetic orders were compared without spin–orbit coupling, which is strong on Pt, and can change which is lowest.", "r²SCAN can give a metal moments that are too large, or that the real one lacks, and can choose the wrong order."], "caution": "Some of these results are doubtful; see the notes after them.", "structure": {"cell": {"a": 5.137, "c": 5.398}, "sites": [["Pt", "1a", 0, 0, 0], ["Ac", "1d", "1/3", "2/3", 0.5], ["Ge", "1e", "2/3", "1/3", 0], ["O", "6l", 0.3445, 0.0488, 0.8008]], "relaxed_in": "r²SCAN", "before_relaxation": {"source": "a calculated one from the Alexandria database", "space_group": "P312", "cell": {"a": 5.209, "c": 5.4}, "sites": [["Pt", "1a", 0, 0, 0], ["Ac", "1d", "1/3", "2/3", 0.5], ["Ge", "1e", "2/3", "1/3", 0], ["O", "6l", 0.3444, 0.0457, 0.799]]}}, "values": {"formation_energy_eV_per_atom": -1.898, "energy_above_hull_meV_per_atom": 59, "cohesive_energy_eV_per_atom": 5.25, "band_gap_eV": 0.0, "states_at_fermi_level_per_eV_per_atom": 0.25, "unenhanced_sommerfeld_coefficient_mJ_per_K2_per_mol_of_atoms": 0.58, "density_g_per_cm3": 7.95, "volume_Å3_per_atom": 13.71, "magnetic_order": "ferromagnetic", "kind_of_order_is_decided_in_this_method": false, "net_moment_μB_per_formula_unit": 1.0, "formation_energy_with_spin_orbit_eV_per_atom": -1.915, "band_gap_with_spin_orbit_eV": 0.0, "states_at_fermi_level_with_spin_orbit_per_eV_per_atom": 0.23, "dimensions_of_bonding": 3, "is_polar": false, "nearest_neighbours_Å": {"Ge–O": 1.9, "Pt–O": 1.98, "Ac–O": 2.53}, "neighbours": {"Pt": "6 O at 1.98 Å [PtO₆ octahedron, angles 78 to 97°]", "Ac": "6 O at 2.53 Å [AcO₆ octahedron, angles 83 to 98°]", "Ge": "6 O at 1.90 Å [GeO₆ octahedron, angles 82 to 96°]", "O": "1 Ge at 1.90 Å, 1 Pt at 1.98 Å (Ge–O–Pt 100°) and 1 Ac at 2.53 Å"}, "shortest_distances_of_other_pairs_Å": {"Pt–Ge": 2.97}, "lowest_mixture_of_other_formulas": [{"formula": "Ac4Pt6O19", "space_group": "I23", "share_of_atoms": 0.537, "formation_energy_eV_per_atom": -1.816, "structure_is_from": "Alexandria"}, {"formula": "Ac2Ge3O9", "space_group": "C2/m", "share_of_atoms": 0.259, "formation_energy_eV_per_atom": -2.614, "structure_is_by_analogy": true}, {"formula": "GeO2", "space_group": "P4_2/mnm", "share_of_atoms": 0.167, "formation_energy_eV_per_atom": -1.818, "structure_is_from": "the Materials Project"}, {"formula": "O2", "space_group": "C2/m", "share_of_atoms": 0.037, "formation_energy_eV_per_atom": -0.028, "structure_is_from": "the Materials Project"}], "energy_above_that_mixture_meV_per_atom": 59}, "notes_on_the_results": {"notes": ["The states at the Fermi level are averaged over about 0.1 eV. Its bands overlap so little that this average may be what gives it most of them, so they and the Sommerfeld coefficient are only rough.", "Through its 6 O, Pt shares edges with 3 Ge, and corners with 6 Ac. Through its 6 O, Ac shares corners with 6 Pt and 6 Ge. Through its 6 O, Ge shares edges with 3 Pt, and corners with 6 Ac.", "The magnetic order is undecided, since the lowest states are too close to rank with confidence.", "A distortion to a lower symmetry strains the crystal by up to 1.4% and shifts atoms by up to 0.04 Å, which is averaged out in the structure that is given. Before that averaging, Pt has 6 O (2 at 1.95, 2 at 1.99 and 2 at 2.00 Å).", "It has no gap, as the valence and conduction bands overlap, by at least 0.12 eV.", "With spin–orbit coupling it has no gap, as the valence and conduction bands, of both spins together, overlap by at least 0.04 eV. Without it there is none, as they overlap by at least 0.12 eV. The two overlaps come from different k-points, so a change in them needn't all be the coupling's."]}, "run_times": {"relaxation_and_ground_state": ["The learned potential PET-MAD, first guess at the structure, which DFT may not use (9 atoms): 10 s on 4 vCPUs (AMD EPYC).", "Our DFT code, r²SCAN single point, 12 runs: from 6 s (9 atoms, 6×6×6 k-mesh, light settings) to 60 s (18 atoms, 108 k-points, spin-polarised, light settings) on 4 vCPUs, summing to 7.8 min.", "Our DFT code, r²SCAN single point, 11 runs (spin-polarised): from 15 s (18 atoms, 72 k-points, light settings) to 3.8 min (18 atoms, 500 k-points) on 16 vCPUs, summing to 9.9 min.", "Our DFT code, r²SCAN relaxation, 6 runs (spin-polarised): from 66 s (9 atoms, 7×7×7 k-mesh, 6 steps) to 11 min (18 atoms, 150 k-points, 10 steps) on 16 vCPUs, summing to 28 min.", "Our DFT code, r²SCAN single point with band energies, 5 runs (9 atoms, 720 k-points, spin-polarised): from 28 s (bands at 33 k-points) to 1.9 min (bands at 526 k-points) on 16 vCPUs, summing to 6.0 min.", "Our DFT code, r²SCAN single point with density of states (9 atoms, 180 k-points, 1,440-point k-mesh for the density of states, spin-polarised): 37 s on 16 vCPUs (Intel Xeon).", "Our DFT code, r²SCAN+SOC single point with density of states (9 atoms, 180 k-points, 1,440-point k-mesh for the density of states): 2.4 min on 16 vCPUs (AMD EPYC).", "Our DFT code, r²SCAN+SOC single point with band energies (9 atoms, 180 k-points, bands at 19 k-points): 1.7 min on 16 vCPUs (Intel Xeon).", "Together these used 13 vCPU-hours."]}}